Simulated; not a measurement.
{"series": "Permittivity and gap: perovskite SrTiO₃ with n times 1 Ba for Sr, in the lowest arrangement found, as a (111) film at −2% biaxial strain", "what_changes": "the share", "about": "These values are gathered from the members' own records, and the series may have further members that aren't given here. A pair of members is compared in the methods that have both. The methods disagree on it if two put it in opposite orders, each by more than any stated margin, and it's otherwise too close to tell if one is within that margin. Signs are counted likewise. A percentage is null where the mean size is within the margin. Agreement between methods doesn't show that they're right.", "quantities": [{"quantity": "1000 over the static permittivity normal to the film", "methods_and_checks": [{"for": ["n = 0"], "about": "DFT in VASP at 0 K, in small ordered cells, from structures that the learned potential PET-MAD proposed. Each functional has its own relaxations. A ferroelectric cell's permittivity is that of one frozen domain. So a dopant or strain that makes it more polar can lower it here, and yet raise it at room temperature, by bringing the Curie point nearer. No such permittivity has a check against measurements. Of the checks against measurements that bear on such cells, r²SCAN+rVV10 passed 2 and missed 3, as the members' records say. Undoped SrTiO₃ is slightly ferroelectric here in r²SCAN+rVV10 and PBEsol, but not in the LDA, so a change that undoes this can raise its permittivity. The real crystal isn't polar even when cold, because of its ions' quantum motion, which is left out here."}, {"for": ["n = 1 in 4 formula units, Sr₃BaTi₄O₁₂", "n = 3 in 4 formula units, SrBa₃Ti₄O₁₂"], "about": "DFT in VASP at 0 K, in small ordered cells, from structures that the learned potential PET-MAD proposed. Each functional has its own relaxations. A ferroelectric cell's permittivity is that of one frozen domain. So a dopant or strain that makes it more polar can lower it here, and yet raise it at room temperature, by bringing the Curie point nearer. No such permittivity has a check against measurements. Of the checks against measurements that bear on such cells, r²SCAN+rVV10 passed 2 and missed 4, as the members' records say. It missed the check of changes with doping and alloying. A doped cell is one arrangement in one shape of cell, either of which can decide the sign of a change. Undoped SrTiO₃ is slightly ferroelectric here in r²SCAN+rVV10 and PBEsol, but not in the LDA, so a change that undoes this can raise its permittivity. The real crystal isn't polar even when cold, because of its ions' quantum motion, which is left out here."}], "members": [{"member": "n = 0", "note": "Its own record lists a doubt.", "r²SCAN+rVV10": 2.2, "PBEsol": 1.1, "LDA": 4.5}, {"member": "n = 1 in 4 formula units, Sr₃BaTi₄O₁₂", "note": "By formal charges, its ions' shifts give a polarisation in µC/cm² of 7 in r²SCAN+rVV10, 10.9 in PBEsol and 3.3 in the LDA. Its own record lists a doubt.", "r²SCAN+rVV10": 1.8, "PBEsol": 4.2, "LDA": 2.5}, {"member": "n = 3 in 4 formula units, SrBa₃Ti₄O₁₂", "note": "By formal charges, its ions' shifts give a polarisation in µC/cm² of 16.9 in r²SCAN+rVV10, 16.8 in PBEsol and 8.4 in the LDA. Its own record lists a doubt.", "r²SCAN+rVV10": 14.3, "PBEsol": 12.3, "LDA": 3.0}], "agreement": {"margin": 0.3, "all methods": {"on_each_member's_sign": {"agree": 3, "disagree": 0}, "on_each_pair's_order": {"agree": 1, "disagree": 2}}, "PBEsol against r²SCAN+rVV10": {"on_each_member's_sign": {"agree": 3, "disagree": 0}, "on_each_pair's_order": {"agree": 2, "disagree": 1}, "mean_difference": -0.233, "mean_absolute_difference_as_percent_of_the_mean_size": 30.1, "mean_absolute_difference_in_changes_between_members_as_percent_of_their_mean_size": 35.2}, "LDA against r²SCAN+rVV10": {"on_each_member's_sign": {"agree": 3, "disagree": 0}, "on_each_pair's_order": {"agree": 2, "disagree": 1}, "mean_difference": -2.77, "mean_absolute_difference_as_percent_of_the_mean_size": 78.1, "mean_absolute_difference_in_changes_between_members_as_percent_of_their_mean_size": 108.8}}}, {"quantity": "1000 over the mean static permittivity", "methods_and_checks": [{"for": ["n = 0"], "about": "DFT in VASP at 0 K, in small ordered cells, from structures that the learned potential PET-MAD proposed. Each functional has its own relaxations. A ferroelectric cell's permittivity is that of one frozen domain. So a dopant or strain that makes it more polar can lower it here, and yet raise it at room temperature, by bringing the Curie point nearer. No such permittivity has a check against measurements. Of the checks against measurements that bear on such cells, r²SCAN+rVV10 passed 2 and missed 3, as the members' records say. Undoped SrTiO₃ is slightly ferroelectric here in r²SCAN+rVV10 and PBEsol, but not in the LDA, so a change that undoes this can raise its permittivity. The real crystal isn't polar even when cold, because of its ions' quantum motion, which is left out here."}, {"for": ["n = 1 in 4 formula units, Sr₃BaTi₄O₁₂", "n = 3 in 4 formula units, SrBa₃Ti₄O₁₂"], "about": "DFT in VASP at 0 K, in small ordered cells, from structures that the learned potential PET-MAD proposed. Each functional has its own relaxations. A ferroelectric cell's permittivity is that of one frozen domain. So a dopant or strain that makes it more polar can lower it here, and yet raise it at room temperature, by bringing the Curie point nearer. No such permittivity has a check against measurements. Of the checks against measurements that bear on such cells, r²SCAN+rVV10 passed 2 and missed 4, as the members' records say. It missed the check of changes with doping and alloying. A doped cell is one arrangement in one shape of cell, either of which can decide the sign of a change. Undoped SrTiO₃ is slightly ferroelectric here in r²SCAN+rVV10 and PBEsol, but not in the LDA, so a change that undoes this can raise its permittivity. The real crystal isn't polar even when cold, because of its ions' quantum motion, which is left out here."}], "members": [{"member": "n = 0", "note": "Its own record lists a doubt.", "r²SCAN+rVV10": 3.4, "PBEsol": 1.8, "LDA": 5.3}, {"member": "n = 1 in 4 formula units, Sr₃BaTi₄O₁₂", "note": "By formal charges, its ions' shifts give a polarisation in µC/cm² of 7 in r²SCAN+rVV10, 10.9 in PBEsol and 3.3 in the LDA. Its own record lists a doubt.", "r²SCAN+rVV10": 2.9, "PBEsol": 4.5, "LDA": 3.5}, {"member": "n = 3 in 4 formula units, SrBa₃Ti₄O₁₂", "note": "By formal charges, its ions' shifts give a polarisation in µC/cm² of 16.9 in r²SCAN+rVV10, 16.8 in PBEsol and 8.4 in the LDA. Its own record lists a doubt.", "r²SCAN+rVV10": 11.0, "PBEsol": 9.9, "LDA": 3.5}], "agreement": {"margin": 0.3, "all methods": {"on_each_member's_sign": {"agree": 3, "disagree": 0}, "on_each_pair's_order": {"agree": 0, "disagree": 2, "too_close_to_tell": 1}}, "PBEsol against r²SCAN+rVV10": {"on_each_member's_sign": {"agree": 3, "disagree": 0}, "on_each_pair's_order": {"agree": 2, "disagree": 1}, "mean_difference": -0.367, "mean_absolute_difference_as_percent_of_the_mean_size": 24.9, "mean_absolute_difference_in_changes_between_members_as_percent_of_their_mean_size": 39.5}, "LDA against r²SCAN+rVV10": {"on_each_member's_sign": {"agree": 3, "disagree": 0}, "on_each_pair's_order": {"agree": 1, "disagree": 1, "too_close_to_tell": 1}, "mean_difference": -1.67, "mean_absolute_difference_as_percent_of_the_mean_size": 57.8, "mean_absolute_difference_in_changes_between_members_as_percent_of_their_mean_size": 116.0}}}, {"quantity": "the permittivity between fields of ±1 MV/cm normal to the film", "methods_and_checks": [{"for": ["n = 0"], "about": "DFT in VASP at 0 K, in small ordered cells, from structures that the learned potential PET-MAD proposed. Each functional has its own relaxations. Of the checks against measurements that bear on such cells, r²SCAN+rVV10 passed none and missed 1, as the members' records say."}, {"for": ["n = 1 in 4 formula units, Sr₃BaTi₄O₁₂", "n = 3 in 4 formula units, SrBa₃Ti₄O₁₂"], "about": "DFT in VASP at 0 K, in small ordered cells, from structures that the learned potential PET-MAD proposed. Each functional has its own relaxations. Of the checks against measurements that bear on such cells, r²SCAN+rVV10 passed none and missed 1, as the members' records say. A doped cell is one arrangement in one shape of cell, either of which can decide the sign of a change."}], "members": [{"member": "n = 0", "note": "Its own record lists a doubt.", "r²SCAN+rVV10": 223.0, "PBEsol": 252.0, "LDA": 175.0}, {"member": "n = 1 in 4 formula units, Sr₃BaTi₄O₁₂", "note": "The field switches it in r²SCAN+rVV10 and PBEsol. Its own record lists a doubt.", "r²SCAN+rVV10": 299.0, "PBEsol": 330.0, "LDA": 249.0}, {"member": "n = 3 in 4 formula units, SrBa₃Ti₄O₁₂", "note": "The field switches it in every functional. Its own record lists a doubt.", "r²SCAN+rVV10": 367.0, "PBEsol": 372.0, "LDA": 303.0}], "agreement": {"margin": 9.1, "all methods": {"on_each_member's_sign": {"agree": 3, "disagree": 0}, "on_each_pair's_order": {"agree": 3, "disagree": 0}}, "PBEsol against r²SCAN+rVV10": {"on_each_member's_sign": {"agree": 3, "disagree": 0}, "on_each_pair's_order": {"agree": 3, "disagree": 0}, "mean_difference": 21.7, "mean_absolute_difference_as_percent_of_the_mean_size": 7.3, "mean_absolute_difference_in_changes_between_members_as_percent_of_their_mean_size": 18.1}, "LDA against r²SCAN+rVV10": {"on_each_member's_sign": {"agree": 3, "disagree": 0}, "on_each_pair's_order": {"agree": 3, "disagree": 0}, "mean_difference": -54.0, "mean_absolute_difference_as_percent_of_the_mean_size": 18.2, "mean_absolute_difference_in_changes_between_members_as_percent_of_their_mean_size": 11.1}}}, {"quantity": "the gap, in eV", "methods_and_checks": [{"for": ["n = 0"], "about": "DFT in VASP at 0 K, in small ordered cells, from structures that the learned potential PET-MAD proposed. Each functional has its own relaxations, but for the hybrids and any G₀W₀, which are on the r²SCAN+rVV10 structures. Of the checks against measurements that bear on such cells, HSE06 passed 1 and missed none, as the members' records say."}, {"for": ["n = 1 in 4 formula units, Sr₃BaTi₄O₁₂", "n = 3 in 4 formula units, SrBa₃Ti₄O₁₂"], "about": "DFT in VASP at 0 K, in small ordered cells, from structures that the learned potential PET-MAD proposed. Each functional has its own relaxations, but for the hybrids and any G₀W₀, which are on the r²SCAN+rVV10 structures. Of the checks against measurements that bear on such cells, HSE06 passed 1 and missed none, as the members' records say. A doped cell is one arrangement in one shape of cell, either of which can decide the sign of a change."}], "members": [{"member": "n = 0", "note": "Its own record lists a doubt.", "r²SCAN+rVV10": 2.36, "PBEsol": 1.98, "LDA": 1.99, "HSE06": 3.48, "dielectric-dependent hybrid": 3.39}, {"member": "n = 1 in 4 formula units, Sr₃BaTi₄O₁₂", "note": "Its own record lists a doubt.", "r²SCAN+rVV10": 2.27, "PBEsol": 1.94, "LDA": 1.88, "HSE06": 3.38, "dielectric-dependent hybrid": 3.28}, {"member": "n = 3 in 4 formula units, SrBa₃Ti₄O₁₂", "note": "Its own record lists a doubt.", "r²SCAN+rVV10": 2.47, "PBEsol": 2.05, "LDA": 1.85, "HSE06": 3.57, "dielectric-dependent hybrid": 3.5}], "agreement": {"margin": 0.02, "all methods": {"on_each_member's_sign": {"agree": 3, "disagree": 0}, "on_each_pair's_order": {"agree": 1, "disagree": 2}}, "PBEsol against r²SCAN+rVV10": {"on_each_member's_sign": {"agree": 3, "disagree": 0}, "on_each_pair's_order": {"agree": 3, "disagree": 0}, "mean_difference": -0.377, "mean_absolute_difference_as_percent_of_the_mean_size": 15.9, "mean_absolute_difference_in_changes_between_members_as_percent_of_their_mean_size": 45.0}, "LDA against r²SCAN+rVV10": {"on_each_member's_sign": {"agree": 3, "disagree": 0}, "on_each_pair's_order": {"agree": 1, "disagree": 2}, "mean_difference": -0.46, "mean_absolute_difference_as_percent_of_the_mean_size": 19.4, "mean_absolute_difference_in_changes_between_members_as_percent_of_their_mean_size": 125.0}, "HSE06 against r²SCAN+rVV10": {"on_each_member's_sign": {"agree": 3, "disagree": 0}, "on_each_pair's_order": {"agree": 3, "disagree": 0}, "mean_difference": 1.11, "mean_absolute_difference_as_percent_of_the_mean_size": 46.9, "mean_absolute_difference_in_changes_between_members_as_percent_of_their_mean_size": 10.0}, "dielectric-dependent hybrid against r²SCAN+rVV10": {"on_each_member's_sign": {"agree": 3, "disagree": 0}, "on_each_pair's_order": {"agree": 3, "disagree": 0}, "mean_difference": 1.02, "mean_absolute_difference_as_percent_of_the_mean_size": 43.2, "mean_absolute_difference_in_changes_between_members_as_percent_of_their_mean_size": 10.0}}}]}